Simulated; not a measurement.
{"formula": "Nd3Si2S8Br", "space_group": "C2/c", "property": "a calculation that gave no result", "of": {"calculation": "a search for hops corrected by DFT", "settings": {"ion": "Nd", "by": "interstitial", "directions": 1}}, "method": {"name": "a search for hops corrected by DFT, for the crystal as relaxed in r²SCAN", "program": "UPET 0.3.1, and our DFT code"}, "notes": ["The remaining notes are on the crystal's structure and ground state.", "Nd is calculated as trivalent, with its 4f electrons held in the core, so their moment and levels are left out. Its PAW file is pslibrary's, regenerated with an added f projector that was set by agreement with VASP.", "The gap in r²SCAN is usually too narrow, but the 4f levels that are left out, above all Pr's and Tb's, can really lie inside a wide gap, and make the real one narrower still."], "structure": {"cell": {"a": 15.751, "b": 7.724, "c": 10.954, "beta": 97.38}, "sites": [["Nd", "4e", 0, 0.1098, 0.25], ["Nd", "8f", 0.1959, 0.3782, 0.6844], ["Si", "8f", 0.1599, 0.0343, 0.0299], ["S", "8f", 0.0666, 0.1566, 0.5485], ["S", "8f", 0.1454, 0.2485, 0.1446], ["S", "8f", 0.1483, 0.0944, 0.8403], ["S", "8f", 0.2165, 0.4289, 0.4151], ["Br", "4e", 0, 0.5053, 0.25]], "relaxed_in": "r²SCAN", "starting_structure": "a measured one from the Crystallography Open Database"}, "ground_state": {"method": "r²SCAN", "program": "our DFT code", "energy_above_hull_meV_per_atom": 0, "magnetic_order_without_4f_moments": "none"}, "notes_on_the_results": {"notes": ["No barrier is given for interstitial Nd, since DFT didn't settle the saddle in 10 steps from the learned potential's structure. The search ran in the learned potential PET-OMat, in a supercell of 84 atoms that repeats every 11.0 Å, with the crystal's lattice held. The interstitial is made by adding Nd³⁺, against a uniform background charge. A real interstitial may take a lower charge than that. As the potential relaxes it in this supercell, without DFT, the interstitial can rest in several forms. Form A is at (0.04, 0.54, 0.47), with 6 S at 2.86 to 3.28 Å and 2 Br at 2.89 to 3.01 Å. Form B, which is 1.89 eV higher, is a pair of Nd atoms 3.45 Å apart that share one Nd1 site. Energies are counted from the interstitial's lowest form, and the potential's values, in the same supercell, are in brackets. Those values, all of the potential's other figures below and the lengths of the hops come from structures that the potential relaxed and DFT didn't. The interstitial's hops calculated in r²SCAN are one from form A to form A, in which 2 atoms move, but not in step, by 4.29 and 3.43 Å, with its saddle at 2.16 eV (2.09); one from form A to form B, in which 2 atoms move together, by 2.14 and 1.35 Å, at 2.29 eV (2.02); one from form A to form B, in which 2 atoms move together, by 4.68 and 2.15 Å, at 2.47 eV (2.15); one from form A to form B, in which 2 atoms move together, by 3.71 and 2.15 Å, at 2.47 eV (2.13); one from form A to form B, in which 2 atoms move together, by 4.35 and 2.15 Å, at 2.96 eV (2.60); one from form A to form A, of 4.79 Å in the ac plane, at 3.06 eV (2.69); one from form A to form A, in which 2 atoms move together, by 4.07 and 4.07 Å, at 3.31 eV (2.71). DFT's steps broke off before they had settled the saddle at 3.31 eV, so that energy is only the last step's, and is no result. The potential's own energies, on structures that it relaxed and DFT didn't, give 2.09 eV in this supercell. Taken as they stand, DFT's give a path along c at 2.16 eV. That figure comes from a run that broke down, so it is no result. The potential's own figures are also in doubt, since the top of a hop that may decide the barrier changes from 2.09 to 0.12 eV between supercells of 84 and 252 atoms. Within one search, any second potential only recalculates the energies, with no atom moved, and its figures aren't given here."]}, "run_times": {"this_calculation": ["The learned potential PET-OMat, relaxations and nudged elastic bands for an interstitial's hops, then single points of the smaller cell in MACE-MPA-0 (85 atoms, at least 21 paths, minima and saddles relaxed again with 253 atoms): 2.8 h on 16 vCPUs (AMD EPYC).", "The learned potential PET-OMat, finite-difference Hessian to precondition DFT's steps, 8 runs (85 atoms): 35 to 63 s each on 4 vCPUs (AMD EPYC), summing to 7.0 min.", "Our DFT code, r²SCAN single point, 30 runs (85 atoms, 1 k-point, charged cell): 24 to 48 s each on 4 vCPUs (AMD EPYC), summing to 19 min.", "Together these used 46 vCPU-hours."]}}